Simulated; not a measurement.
{"formula": "LaHfPt2Al", "space_group": "I-4m2", "property": "orbital make-up of the electronic states", "method": {"name": "r²SCAN, with Löwdin's projections of the states", "program": "our DFT code", "known_error": "In our tests on 61 crystals, our DFT code and VASP agreed within 0.05 eV on a centre and 1 point on a share nine times in ten, but another choice of orbitals often changes a share by 10 to 60% of itself, and typically moves a centre by 0.1 eV, or by 0.3 for an early metal's d and 0.7 for a metal's p."}, "notes": ["Our DFT code projects the states on free atoms' orbitals, made orthogonal by Löwdin's method, and our own script averages over energy, so counts and shares are approximate.", "A shell's centre is the mean energy of the middle 80% of its filled states, over all its element's atoms, and its marks are the means around their 10% and 90% points. Its count includes its share of the bonds, so a formally empty shell has one too.", "Energies are from the Fermi level, and states are counted down to −12 eV, or −17 for La 5d, Hf 5d and Al 3p. A shell may have gaps between its marks, so its centre is a mean and needn't be a level. Weight in a distant band can pull a mark far out, and the centre too.", "Densities of states are of both spins, and are converged to about 5%, except beside narrow peaks and in dips. Those at the Fermi level are averaged over about 0.1 eV, so beside a steep edge they take in its tail.", "The rest of the states lies in shells that aren't named, such as most elements' outer s, or in no orbital, as between the atoms. Most metals' empty p shells aren't projected on, so their neighbours' counts and shares take in part of that weight.", "The d shell of La is wide enough to take in part of the neighbours' states, so its weight in the filled states and at the Fermi level can be too high.", "The f shell of La is empty in the free atom, so its count is mixed in from other states, and its weight in the filled states and at the Fermi level depends much on the projection.", "These states are calculated without spin–orbit coupling, which would split Hf 5d and Pt 5d."], "structure": {"cell": {"a": 4.252, "c": 11.783}, "sites": [["La", "2a", 0, 0, 0], ["Hf", "2c", 0, 0.5, 0.25], ["Pt", "4e", 0, 0, 0.3849], ["Al", "2d", 0, 0.5, 0.75]], "relaxed_in": "r²SCAN", "starting_structure": "a calculated one from the Alexandria database"}, "values": {"filled_shells": {"La 5d": {"electrons_per_atom": 2.0, "centre_eV": -2.43, "lower_mark_eV": -5.6, "upper_mark_eV": -0.2}, "La 4f": {"electrons_per_atom": 0.2, "centre_eV": -2.03, "lower_mark_eV": -4.7, "upper_mark_eV": -0.1}, "Hf 5d": {"electrons_per_atom": 2.9, "centre_eV": -2.84, "lower_mark_eV": -5.5, "upper_mark_eV": -0.2}, "Pt 5d": {"electrons_per_atom": 8.9, "centre_eV": -3.97, "lower_mark_eV": -5.0, "upper_mark_eV": -2.7}, "Al 3p": {"electrons_per_atom": 2.3, "centre_eV": -3.07, "lower_mark_eV": -5.8, "upper_mark_eV": -0.3}}, "states_at_the_fermi_level_per_eV_per_atom": 0.74, "mean_states_per_eV_per_atom_in_ranges_from_the_fermi_level": {"−1.5 to 0 eV": 0.58, "−0.3 to 0 eV": 0.95, "0 to 0.3 eV": 0.67, "0 to 1.5 eV": 0.68}, "shares_at_the_fermi_level_percent": {"Hf 5d": 30, "La 5d": 24, "Pt 5d": 15, "Al 3p": 15, "La 4f": 3, "the rest": 14}, "states_at_the_fermi_level_per_eV_per_atom_of_its_element": {"La 5d": 0.87, "La 4f": 0.12, "Hf 5d": 1.09, "Pt 5d": 0.28, "Al 3p": 0.55}}, "ground_state": {"method": "r²SCAN", "program": "our DFT code", "energy_above_hull_meV_per_atom": 59, "magnetic_order": "none"}, "notes_on_the_results": {"notes": ["Within 1.5 eV of the Fermi level the density of states, per eV and atom and averaged over about 0.1 eV, is highest (1.05) at −0.15 eV. It stays above half of that from −0.62 to +0.62 eV. Within 1.5 eV of the Fermi level it is lowest (0.26) at −1.35 eV."]}, "run_times": {"this_property": ["Our DFT code, r²SCAN single point with density of states (5 atoms, 9×9×9 k-mesh, 17×17×17 k-mesh for the density of states): 23 s on 16 vCPUs (AMD EPYC)."]}}